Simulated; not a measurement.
{"formula": "HfTaCAs", "space_group": "P-3m1", "property": "plasma frequency and Fermi velocity", "method": {"name": "r²SCAN", "program": "The DFT code and BoltzTraP2 26.3.1", "known_error": "In our tests on 28 metals, its plasma frequencies missed the measured ones by 13% in the median and were mostly too high, most of all in the magnets Fe and FeSn, at 1.7 and 2.6 times the measured."}, "notes": ["BoltzTraP2 interpolated the bands from 558 irreducible k-points. The sums over the Fermi surface are at 300 K, without spin–orbit coupling. The plasma frequency is Drude's, unscreened. All electrons are taken to have one mean free path λ, which isn't calculated. Correlations that make electrons heavier are left out."], "structure": {"cell": {"a": 3.368, "c": 12.135}, "sites": [["Hf", "2d", "1/3", "2/3", 0.1015], ["Ta", "2d", "1/3", "2/3", 0.4083], ["C", "1a", 0, 0, 0], ["C", "1b", 0, 0, 0.5], ["As", "2d", "1/3", "2/3", 0.7399]], "relaxed_in": "r²SCAN", "starting_structure": "a calculated one from the Open Quantum Materials Database"}, "values": {"plasma_frequency_eV": 3.23, "rms_fermi_velocity_1e5_m_per_s": 6.49, "resistivity_times_mean_free_path_1e-16_ohm_m2": 31.7, "lowest_plasma_frequency_eV": 3.12, "highest_plasma_frequency_eV": 3.29, "resistivity_times_mean_free_path_along_best_axis_1e-16_ohm_m2": 30.1, "resistivity_times_mean_free_path_along_worst_axis_1e-16_ohm_m2": 35.4}, "ground_state": {"method": "r²SCAN", "program": "dft", "energy_above_hull_meV_per_atom": 0, "magnetic_order": "none"}, "notes_on_the_results": {"notes": ["The plasma frequency is 3.29 eV in the ab plane and 3.12 along c, with a root mean square of 3.23. On their own k-mesh, these sums have 0.14 states per eV and atom at the Fermi level.", "The resistivity times λ is 30.1 × 10⁻¹⁶ Ω m² in the ab plane and 35.4 along c, with a harmonic mean of 31.7."]}, "run_times": {"this_property": ["r²SCAN single point with band energies (8 atoms, 576 k-points, bands at 88 k-points): 17 s on 4 vCPUs (AMD EPYC).", "r²SCAN single point with band energies, 4 runs (8 atoms, 576 k-points): from 8 s (bands at 218 k-points) to 13 s (bands at 558 k-points) on 16 vCPUs, summing to 41 s.", "BoltzTraP2, band interpolation and Boltzmann transport, 3 runs (8 atoms, 4 bands): from 4 s (88 irreducible k-points) to 5 s (558 irreducible k-points) on 4 vCPUs (AMD EPYC), summing to 14 s.", "Together these used 13 vCPU-minutes."]}}